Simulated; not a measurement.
{"formula": "BaTiO3", "space_group": "P4mm", "property": "point defect", "of": {"defect": "Nb on Ti's site"}, "method": {"name": "HSE06 supercell at one k-point, with the atoms relaxed from where r²SCAN left them after a search in PBEsol, and corrected for its size, with r²SCAN's changes of energy in a larger supercell of 130 atoms", "program": "VASP 6.6.1, with our DFT code for the band gap and the permittivities, and pydefect 0.10.1 for the correction", "known_error": "Twenty donors' levels were 0.13 eV from measured ones on average, but the eight deeper than 0.1 eV were 0.3 off and the worst 1.2; those tests had no larger supercell and no relaxation in the hybrid."}, "notes": ["Only the nearest neighbours are listed, so longer bonds may be left out.", "A shallow level's depth isn't the hybrid's own, since the model takes its mass and permittivity from the study in r²SCAN. In such a compound of Ti, HSE06's gap may be too wide as well as too narrow, and the levels' depths err with it.", "The remaining notes are on the crystal's structure and ground state.", "The gap in r²SCAN is typically 20 to 30% too narrow, by our tests."], "caution": "Some of these results are doubtful; see the notes after them.", "structure": {"cell": {"a": 3.972, "c": 4.113}, "sites": [["Ba", "1a", 0, 0, 0], ["Ti", "1b", 0.5, 0.5, 0.4819], ["O", "1b", 0.5, 0.5, 0.0391], ["O", "2c", 0.5, 0, 0.5222]], "relaxed_in": "r²SCAN", "starting_structure": "a measured one from the Crystallography Open Database"}, "values": {"host_band_gap_eV": 3.35, "stable_charges": [1, 0], "further_charges_may_be_stable": true, "transition_levels": [{"charges": "+1/0", "above_valence_band_eV": 3.35, "below_conduction_band_eV": 0.0, "kind": "shallow donor"}]}, "ground_state": {"method": "r²SCAN", "program": "our DFT code", "energy_above_hull_meV_per_atom": 0, "magnetic_order": "none"}, "notes_on_the_results": {"notes": ["By its imaginary polar vibration the perfect crystal would distort at 0 K, and these numbers are for the undistorted form.", "Charges from +1 to −1 were calculated, in a supercell of 60 atoms whose images lie 9.8 Å apart. There, at one mean-value k-point, away from Γ, VASP relaxed nine defect structures with PBEsol, and then, with r²SCAN, the best at each charge that the defect held. A relaxation stops, often at its first step in the second functional, once it is predicted to gain under 4 meV more in the first or 8 meV in the second, and that gain is counted. One that runs out of steps may have up to 50 meV left. The size correction (after Kumagai and Oba) uses a static permittivity taken as 21 to over 200 by axis. In our DFT code's perturbation theory with r²SCAN a polar vibration is imaginary, at 129i cm⁻¹, so the crystal has no static permittivity of its own, and that vibration is taken as real and very soft.", "VASP then relaxed the perfect cell and two of the defect's structures in HSE06, on the same lattice. The perfect cell's atoms moved by up to 0.02 Å, which gained 0.09 eV, and the defect's structures were given the same moves beforehand. The valence-band top is the perfect cell's highest level, moved by r²SCAN's step from its k-point to the true top. The gap of 3.35 eV is HSE06's by our DFT code on r²SCAN's structure, plus the 0.04 eV by which relaxing widened it at the cell's k-point.", "With r²SCAN, VASP also relaxed the states that are stable or nearly so in a larger supercell, of 130 atoms whose images lie 12.6 Å apart, and corrected them likewise. That changed their energies by +0.01 eV at +1. HSE06 wasn't run in that cell, and its energies at those charges are given the same changes.", "As the Fermi level rises through the gap, the defect's charge goes from +1 to 0. (+1/0) is shallow: no deeper state of its electron was found, and a hydrogen-like model with a calculated band mass of 0.67 free-electron masses binds it by under 0.01 eV. No negative state was found to be stable in the gap.", "Counting from the valence-band top, the study from r²SCAN's energies, in HSE06's gap of 3.31 eV on r²SCAN's structure, has (+1/0) shallow, under 0.01 eV from the conduction-band bottom by a hydrogen-like model.", "At a charge of +1, it has 6 O at 1.90 to 2.20 Å, where Ti had 6 O at 1.79 to 2.32 Å.", "In HSE06 some of the charge is in a band at a charge of 0, so that state is left out.", "The defect's own relaxation in HSE06 gained 0.01 eV at +1.", "Where Nb has a partly filled d or f shell, its levels are less sure, since its starting structures and spins are r²SCAN's, and a hybrid too can misplace such a shell. At a charge of −1 the extra electrons spread widely from each of the search's usual starting structures that settled in PBEsol, whose conduction band lies too low. So four distorted starting structures were relaxed again at a k-point where that band lies 0.15 eV higher. None gave a settled structure with those electrons localised in the gap. A DX centre isn't ruled out.", "These further numbers aren't settled. A state at a charge of 0 isn't counted, since some of the charge is in a band. If it is counted, then by HSE06's own states, at +1 and 0, (+1/0) lies 0.03 eV inside the conduction band. The energy of so spread an electron depends on the cell. At its one k-point, the perfect crystal's lowest empty level lies 0.29 eV above the conduction-band bottom, and the electron gains up to 0.17 eV by exchange with itself.", "Another form of this crystal is 2 meV per atom lower, so this one may be unstable to a distortion that this supercell can't hold."]}, "run_times": {"this_property": ["Our DFT code, r²SCAN single point (5 atoms, 128 k-points): 5 s on 4 vCPUs (AMD EPYC).", "Our DFT code, HSE06 single point (5 atoms, 128 k-points): 11 s on 16 vCPUs (AMD EPYC).", "Our DFT code, r²SCAN single point with band energies (5 atoms, 250 k-points, bands at 4 k-points): 5 s on 4 vCPUs (AMD EPYC).", "Our DFT code, r²SCAN DFPT Γ-point phonons, permittivity and Born charges with their ground state (5 atoms, 250 k-points, further k-points of its own for the field's response): 31 s on 4 vCPUs (Intel Xeon).", "pydefect, finite-size charge corrections, 13 runs: 2 to 4 s each on 4 vCPUs (AMD EPYC), summing to 35 s.", "Its runs, timed or not, include those on the perfect crystal, and the semilocal search for the defect's structures."]}}